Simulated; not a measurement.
{"subject": "A step of wet etching: the Si–Si bond of SiH(SiH₃)₂–SiH₃, attacked in water by H₂O₂, as an oxidant, with 6 further water molecules", "context": "The cluster is a free molecule that stands for one site of silicon, with no lattice to hold it. The etchant is met in peroxide baths. Clusters and etchants are crossed systematically, so this needn't be a workable etch, and one step's rate isn't a film's etch rate.", "cluster_smiles": "[SiH3][SiH:1]([SiH3])[SiH3:2]", "etchant_smiles": "[OH:3][OH:4]", "numbered_atoms": "1 is the centre, 2 leaves it, and 3 or an atom like it attacks, and parts from 4. Protons on N, O, S and halogens are free to move, so the names are of the starting forms.", "total_charge": 0, "method": {"search": "A learned potential (OrbMol-v2), with a correction for the solvent that we fitted to DFT, searched at random for the complexes, intermediates and saddles, with protons passing directly or by way of the other molecules. It kept only paths on which the named etchant breaks the named bond, though a water may bind the centre too, and which leave the cluster's other bonds whole. So an attack by another of the molecules, on another bond or on a capping group may be faster. Most of that search ran on a quicker network that we taught to copy the potential, which then refined the lowest. All structures are closed shells, so no path by way of radicals, or of the solid's own electrons and holes, was searched.", "structures_and_vibrations": "B3LYP-D4 in PySCF, in a C-PCM continuum of water with SMD's radii (but at least 2 Å for metals), then converged the lowest candidates, followed each saddle downhill to both its ends by relaxations in short steps, and gave the vibrations, by differences of its forces. Its basis is def2-SVP on H to F, and def2-TZVP on heavier atoms without the main groups' f functions, with diffuse functions on N, chalcogens and halogens. Every structure, vibration and energy here is from DFT or beyond. ", "energies": "Final energies are single points by PySCF, in the def2-TZVPD basis with density fitting, in SMD's continuum of water at 25 °C, with SMD18's radii for Br and I and at least 2 Å for each metal. Elements past Kr have def2's scalar-relativistic core potentials, and there is no other relativity, no spin–orbit coupling and no counterpoise correction. The second continuum is C-PCM, with 1.2 times the van der Waals radii (1.32 Å for H, and at least 2.4 Å for metals) and no surface tensions. The values in a vacuum are on the same structures. There most ions with two or more negative charges don't bind their last electrons, which only the basis holds in. CCSD(T) is a composite estimate of its basis limit in a vacuum, with ωB97M-V's solvation energy added: Hartree–Fock in quadruple zeta, MP2's correlation extrapolated from triple and quadruple zeta (both by PySCF), and Psi4's DLPNO-CCSD(T) less its local MP2 in triple zeta, with its normal cut-offs, but for a tight one on pairs and looser ones on triples. The bases are jun-cc-pV(n+d)Z for H, B to F and Al to Cl, cc-pwCVnZ for the d block, and aug-cc-pwCVnZ less its highest diffuse shell for the heavier p block, with core potentials from Cu on. The d block's outer cores and the heavier p block's d shells are correlated, and other cores are frozen. On 14 small reactions of ours, the local approximation was 0.014 eV (0.6% of their mean size) from canonical CCSD(T) on average, and at most 0.04 eV (3%), and bound every complex a little too weakly.", "charges_and_bond_orders": "Charges, Wiberg's bond orders (both in intrinsic atomic orbitals) and frontier levels are ωB97M-V's in SMD. Atoms are numbered by their lines in that point's own structure, and angles are in degrees.", "free_energies": "A free energy adds to each method's energy the zero-point and thermal terms of a rigid rotor and harmonic oscillator, with Grimme's free-rotor entropy for soft modes, at 1 mol/L. Each state is the lowest arrangement that was found for it, with no symmetry number or entropy of conformers, so values are for one bond. Changes of conformer and of hydrogen bonds, the moves of protons away from an intermediate's centre or within the reactants' and products' complexes, and a metal's uptake of water are all taken to be fast.", "barriers_and_rates": "The barrier is the largest rise in free energy along the path, from the separate reactants, their complex, or any intermediate that is reached before that rise's top. B3LYP-D4, with estimated thermal terms, judges which minima off the path are so reached. But where such a minimum seemed deep enough to raise the barrier, and its way in lay within about 30 kJ/mol of that top, ωB97M-V at 25 °C settles it for all methods. Every method's barrier is along the path that is lowest by ωB97M-V, which needn't be its own lowest. Rates are Eyring's, with no tunnelling or recrossing. The continuum is that of pure water at 25 °C at every temperature, which is a rough stand-in for a hot or concentrated bath, and its own entropy is counted in the energy. Bringing molecules together costs a gas's entropy here, so a barrier from the separate reactants probably grows too fast with temperature, by roughly 15 kJ/mol in 100 K, and these rates give no reliable activation energy."}, "known_errors": "These calculations missed their check against measurements, in every method. On 31 measured rates of molecules in water, ωB97M-V's barriers are 13 kJ/mol (17%) off on average, which is over a hundredfold in rate. It orders 49 of 53 clearly different pairs of molecules' rates rightly, but its differences are about as far off as the measured ones are large. Against 19 etch rates of Si, Ge and their compounds, each taken as one site's barrier, it's 27 kJ/mol (30%) off, and orders only 16 of 21 clear pairs rightly, so it doesn't predict selectivities. Its 22 activation energies are 30 kJ/mol (51%) too low on average. No molecule tested an oxidation, fluoride's attack on Si, or any bond of Si or Ge but Si–O, and nothing tested HfO₂, ZrO₂, a low-k film or any III–V compound but AlN. For Si–Si and Si–H bonds, ωB97M-V's barriers are 4 kJ/mol (5%) off on average against five etch rates of silicon, in baths with no oxidant. In our oxidations by peroxides, ωB97M-V is on average 14 kJ/mol (about 12% of the barrier) above CCSD(T) at 100 highest saddles whose O–O is over 1.7 Å, by up to 49, but on average level with it at 292 shorter ones. So a barrier with a long O–O is probably too high, and its choice between two mechanisms with unlike O–O lengths is unreliable. The products' complex is the lowest oxidised form that was found, which may lie further steps beyond the last saddle. In our own tests, three new searches in place of the one, with an earlier and less thorough way of following them up, moved 102 barriers by 4 kJ/mol (6%) on average, 13 of them by over 10, and by at most 26. Converging and vibrating the structures again in a triple-zeta basis on every atom moved 21 smaller cases' barriers by 1.2 kJ/mol (1.4%) on average, and by at most 4. The forces leave out the grid's response. Adding it, on a finer grid, moved 34 structures' free energies by 0.3 kJ/mol on average (0.4% of a typical barrier), and by at most 3.", "separate_reactants": {"about": "The zero of every level is the cluster alone at 1 mol/L, and the etchant together with its waters at 1 mol/L, each in the continuum.", "cluster": {"centre": "Si2", "centre's_charge": -0.0, "centre's_neighbours": [{"atoms": "Si2–Si4", "group": "SiH₃, which leaves", "length_ang": 2.346, "bond_order": 1.0, "charge": 0.41}, {"atoms": "Si2–Si1", "group": "SiH₃", "length_ang": 2.346, "bond_order": 1.0, "charge": 0.41, "angle_from_the_leaving_atom": 110}, {"atoms": "Si2–Si3", "group": "SiH₃", "length_ang": 2.346, "bond_order": 1.0, "charge": 0.41, "angle_from_the_leaving_atom": 110}, {"atoms": "Si2–H8", "group": "H", "length_ang": 1.491, "bond_order": 0.96, "charge": -0.09, "angle_from_the_leaving_atom": 109}], "highest_filled_eV": -9.767, "lowest_empty_eV": 1.078}, "etchant_with_its_waters": {"molecules": "H₂O₂ + 6 H₂O", "highest_filled_eV": -10.468}}, "mechanism": "oxidation in several steps", "lowest_path_found": [{"point": "the reactants' complex", "molecules": "Si₄H₁₀ + H₂O₂ + 6 H₂O", "free_energy_at_25_C_kJ_per_mol": {"ωB97M-V": 31.2, "PBE0-D3(BJ)": 33.1, "r²SCAN-D4": 31.5, "LC-ωPBE-D3(BJ)": 32.8, "ωB97M-V in C-PCM": 38.8}, "energy_without_thermal_terms_by_ωB97M-V_kJ_per_mol": -21.8, "centre": "Si2", "centre's_charge": -0.0, "centre's_neighbours": [{"atoms": "Si2–Si4", "group": "SiH₃, which leaves", "length_ang": 2.347, "bond_order": 1.0, "charge": 0.41}, {"atoms": "Si2–Si1", "group": "SiH₃", "length_ang": 2.347, "bond_order": 1.0, "charge": 0.4, "angle_from_the_leaving_atom": 109}, {"atoms": "Si2–Si3", "group": "SiH₃", "length_ang": 2.346, "bond_order": 1.0, "charge": 0.41, "angle_from_the_leaving_atom": 109}, {"atoms": "Si2–H16", "group": "H", "length_ang": 1.487, "bond_order": 0.96, "charge": -0.09, "angle_from_the_leaving_atom": 109}]}, {"point": "saddle 1", "what": "Between the two ends of its descents, Si4–O6 forms, H24 moves from O6 to O7 and H26 moves from O7 to O10.", "unstable_mode_per_cm": "554i", "that_mode_mostly_changes": ["O7–H26", "O10–H26"], "free_energy_at_25_C_kJ_per_mol": {"ωB97M-V": 97.8, "PBE0-D3(BJ)": 93.9, "r²SCAN-D4": 80.7, "LC-ωPBE-D3(BJ)": 103.4, "ωB97M-V in C-PCM": 107.7}, "energy_without_thermal_terms_by_ωB97M-V_kJ_per_mol": 38.6, "centre": "Si2", "centre's_charge": -0.02, "centre's_neighbours": [{"atoms": "Si2–Si4", "group": "SiH₃(O), which leaves", "length_ang": 2.352, "bond_order": 0.95, "charge": 0.52}, {"atoms": "Si2–Si1", "group": "SiH₃", "length_ang": 2.344, "bond_order": 1.0, "charge": 0.4, "angle_from_the_leaving_atom": 111}, {"atoms": "Si2–Si3", "group": "SiH₃", "length_ang": 2.346, "bond_order": 1.0, "charge": 0.39, "angle_from_the_leaving_atom": 107}, {"atoms": "Si2–H16", "group": "H", "length_ang": 1.492, "bond_order": 0.95, "charge": -0.11, "angle_from_the_leaving_atom": 117}], "other_changing_bonds": [{"atoms": "Si4–O6", "length_ang": 2.025, "bond_order": 0.28}, {"atoms": "O6–H24", "length_ang": 1.564, "bond_order": 0.18}, {"atoms": "O7–H24", "length_ang": 1.025, "bond_order": 0.67}, {"atoms": "O7–H26", "length_ang": 1.251, "bond_order": 0.39}, {"atoms": "O10–H26", "length_ang": 1.178, "bond_order": 0.45}]}, {"point": "intermediate 1", "what": "an intermediate with the bond whole", "molecules": "Si₄H₁₁O₂⁻ + H₃O⁺ + 5 H₂O", "free_energy_at_25_C_kJ_per_mol": {"ωB97M-V": 91.0, "PBE0-D3(BJ)": 87.2, "r²SCAN-D4": 75.7, "LC-ωPBE-D3(BJ)": 94.1, "ωB97M-V in C-PCM": 99.8}, "energy_without_thermal_terms_by_ωB97M-V_kJ_per_mol": 35.1, "centre": "Si2", "centre's_charge": -0.04, "centre's_neighbours": [{"atoms": "Si2–Si4", "group": "SiH₃(O), which leaves", "length_ang": 2.364, "bond_order": 0.93, "charge": 0.52}, {"atoms": "Si2–Si1", "group": "SiH₃", "length_ang": 2.344, "bond_order": 1.0, "charge": 0.4, "angle_from_the_leaving_atom": 108}, {"atoms": "Si2–Si3", "group": "SiH₃", "length_ang": 2.345, "bond_order": 1.0, "charge": 0.4, "angle_from_the_leaving_atom": 107}, {"atoms": "Si2–H16", "group": "H", "length_ang": 1.492, "bond_order": 0.94, "charge": -0.11, "angle_from_the_leaving_atom": 118}]}, {"point": "saddle 2", "what": "Between the two ends of its descents, Si2–O6 forms, Si2–Si4 breaks, O5–O6 breaks and H26 moves from O11 to O5.", "unstable_mode_per_cm": "531i", "that_mode_mostly_changes": ["O5–O6", "Si2–O6"], "free_energy_at_25_C_kJ_per_mol": {"ωB97M-V": 122.7, "PBE0-D3(BJ)": 107.7, "r²SCAN-D4": 75.3, "LC-ωPBE-D3(BJ)": 144.3, "ωB97M-V in C-PCM": 129.4}, "energy_without_thermal_terms_by_ωB97M-V_kJ_per_mol": 71.4, "centre": "Si2", "centre's_charge": -0.03, "centre's_neighbours": [{"atoms": "Si2–Si4", "group": "SiH₃(O), which leaves", "length_ang": 2.471, "bond_order": 0.69, "charge": 0.67}, {"atoms": "Si2–Si1", "group": "SiH₃", "length_ang": 2.346, "bond_order": 0.99, "charge": 0.4, "angle_from_the_leaving_atom": 104}, {"atoms": "Si2–Si3", "group": "SiH₃", "length_ang": 2.345, "bond_order": 1.0, "charge": 0.38, "angle_from_the_leaving_atom": 105}, {"atoms": "Si2–O6", "group": "O(O)(Si)", "length_ang": 2.559, "bond_order": 0.17, "charge": -0.58, "hydrogen_bonds_accepted": 1, "angle_from_the_leaving_atom": 42}, {"atoms": "Si2–H16", "group": "H", "length_ang": 1.494, "bond_order": 0.94, "charge": -0.12, "angle_from_the_leaving_atom": 126}], "other_changing_bonds": [{"atoms": "O5–O6", "length_ang": 1.644, "bond_order": 0.78}, {"atoms": "O5–H26", "length_ang": 1.446, "bond_order": 0.23}, {"atoms": "O11–H26", "length_ang": 1.058, "bond_order": 0.6}]}, {"point": "the products' complex", "molecules": "Si₄H₁₀O + 7 H₂O", "free_energy_at_25_C_kJ_per_mol": {"ωB97M-V": -448.7, "PBE0-D3(BJ)": -425.0, "r²SCAN-D4": -433.5, "LC-ωPBE-D3(BJ)": -440.6, "ωB97M-V in C-PCM": -445.9}, "energy_without_thermal_terms_by_ωB97M-V_kJ_per_mol": -500.1, "centre": "Si2", "centre's_charge": 0.65, "centre's_neighbours": [{"atoms": "Si2–Si4", "group": "SiH₃(O), which leaves", "length_ang": 3.107, "bond_order": 0, "charge": 1.01}, {"atoms": "Si2–Si1", "group": "SiH₃", "length_ang": 2.349, "bond_order": 0.97, "charge": 0.37}, {"atoms": "Si2–Si3", "group": "SiH₃", "length_ang": 2.35, "bond_order": 0.97, "charge": 0.38}, {"atoms": "Si2–O6", "group": "O(Si)", "length_ang": 1.675, "bond_order": 0.7, "charge": -1.0, "hydrogen_bonds_accepted": 1}, {"atoms": "Si2–H16", "group": "H", "length_ang": 1.49, "bond_order": 0.92, "charge": -0.14}]}], "barrier": {"at_25_C_kJ_per_mol": {"ωB97M-V": 122.7, "PBE0-D3(BJ)": 107.7, "r²SCAN-D4": 80.7, "LC-ωPBE-D3(BJ)": 144.3, "ωB97M-V in C-PCM": 129.4}, "range_over_the_methods_kJ_per_mol": 63.6, "that_range_as_percent_of_ωB97M-V's_barrier": 52, "by_ωB97M-V_it_runs": "from the separate reactants to saddle 2", "its_parts_by_ωB97M-V_kJ_per_mol": {"energy_in_a_vacuum": 88.9, "the_continuum": -17.5, "zero_point_energy": -1.4, "thermal_enthalpy": -0.6, "minus_T_times_entropy": 53.2}, "the_same_rise_by_the_structures'_B3LYP-D4_kJ_per_mol": 118.3}, "rates": [{"celsius": 25, "barrier_by_ωB97M-V_kJ_per_mol": 122.7, "log10_of_the_rate_per_second_with_1_mol_per_L_of_etchant": {"ωB97M-V": -8.7, "PBE0-D3(BJ)": -6.1, "r²SCAN-D4": -1.3, "LC-ωPBE-D3(BJ)": -12.5, "ωB97M-V in C-PCM": -9.9}, "log10_of_the_dilute_rate_constant_from_the_separate_reactants_by_ωB97M-V_L_per_mol_s": -8.7}, {"celsius": 80, "barrier_by_ωB97M-V_kJ_per_mol": 133.1, "log10_of_the_rate_per_second_with_1_mol_per_L_of_etchant": {"ωB97M-V": -6.8, "PBE0-D3(BJ)": -4.6, "r²SCAN-D4": -0.8, "LC-ωPBE-D3(BJ)": -10.0, "ωB97M-V in C-PCM": -7.8}}], "another_path": {"mechanism": "oxidation in one step", "points": ["the reactants' complex", {"point": "saddle 3", "what": "Between the two ends of its descents, Si2–O6 forms, Si4–O6 forms, Si2–Si4 breaks, O5–O6 breaks and H28 moves from O6 to O7.", "unstable_mode_per_cm": "538i", "that_mode_mostly_changes": ["O5–O6", "Si2–O6"], "free_energy_at_25_C_kJ_per_mol": {"ωB97M-V": 127.3, "PBE0-D3(BJ)": 111.5, "r²SCAN-D4": 75.7, "LC-ωPBE-D3(BJ)": 148.2, "ωB97M-V in C-PCM": 134.4}, "energy_without_thermal_terms_by_ωB97M-V_kJ_per_mol": 77.8, "centre": "Si2", "centre's_charge": -0.03, "centre's_neighbours": [{"atoms": "Si2–Si4", "group": "SiH₃(O), which leaves", "length_ang": 2.467, "bond_order": 0.7, "charge": 0.64}, {"atoms": "Si2–Si1", "group": "SiH₃", "length_ang": 2.345, "bond_order": 0.99, "charge": 0.4, "angle_from_the_leaving_atom": 104}, {"atoms": "Si2–Si3", "group": "SiH₃", "length_ang": 2.346, "bond_order": 0.99, "charge": 0.4, "angle_from_the_leaving_atom": 103}, {"atoms": "Si2–O6", "group": "O(O)(Si)", "length_ang": 2.597, "bond_order": 0.17, "charge": -0.55, "hydrogen_bonds_accepted": 2, "angle_from_the_leaving_atom": 42}, {"atoms": "Si2–H16", "group": "H", "length_ang": 1.49, "bond_order": 0.94, "charge": -0.11, "angle_from_the_leaving_atom": 125}], "other_changing_bonds": [{"atoms": "Si4–O6", "length_ang": 1.818, "bond_order": 0.45}, {"atoms": "O5–O6", "length_ang": 1.663, "bond_order": 0.77}, {"atoms": "O6–H28", "length_ang": 1.59, "bond_order": 0.15}]}, "the products' complex"], "barrier_at_25_C_kJ_per_mol": {"ωB97M-V": 127.3, "PBE0-D3(BJ)": 111.5, "r²SCAN-D4": 75.7, "LC-ωPBE-D3(BJ)": 148.2, "ωB97M-V in C-PCM": 134.4}}, "net_reaction": {"about": "That bond's reaction with the neutral reagent, between separate molecules in the continuum with no explicit water, each at 1 mol/L but for water, which is pure. The path's own products may differ from these, as by taking up water. Against eight measured equilibria, ωB97M-V's net reactions are 28 kJ/mol (109%) too favourable for the four in which HF replaces a borate's OH, and 6 (47%) off on average for the rest.", "smiles": "OO + [SiH3][SiH]([SiH3])[SiH3] >> O + [SiH3]O[SiH]([SiH3])[SiH3]", "free_energy_at_25_C_kJ_per_mol": {"ωB97M-V": -477.9, "PBE0-D3(BJ)": -451.6, "r²SCAN-D4": -464.6, "LC-ωPBE-D3(BJ)": -467.2, "CCSD(T)": -485.8, "ωB97M-V in C-PCM": -480.0}, "energy_without_thermal_terms_by_ωB97M-V_kJ_per_mol": -492.1}, "other_saddles_or_held_points": {"about": "These are the structures' own B3LYP-D4 energies, with no thermal terms, above the reactants' complex. None is on the paths above.", "list": [{"between": ["the products' complex", "an adduct"], "is_a_saddle": true, "energy_kJ_per_mol": 96.3, "changing_bonds_ang": ["Si–Si 2.46", "Si–O 2.55", "O–O 1.68", "O–H 1.42", "O–H 1.07"]}]}, "starts_in_the_search": 8034, "series": ["Si–SiH₃, with H or SiH₃ on the centre, in which what changes is the number of SiH₃ groups on the centre", "SiH–SiH₃, with SiH₃ or GeH₃ on the centre, in which what changes is the number of GeH₃ groups on the centre", "MH with three M′H₃ groups, one of which leaves, in which what changes is the elements M and M′", "SiH–SiH₃, with SiH₃ or OSiH₃ on the centre, in which what changes is the number of OSiH₃ groups on the centre", "SiH(SiH₃)₂–SiH₃ with each etchant"], "structures_ang": {"the separate cluster": ["Si -0.854 -2.035 -0.219", "Si -0.554 0.232 0.304", "Si -0.176 1.452 -1.663", "Si 1.281 0.477 1.745", "H 0.366 -2.557 -0.890", "H -1.093 -2.835 1.012", "H -2.010 -2.222 -1.136", "H -1.780 0.748 0.977", "H 1.048 0.942 -2.337", "H 0.017 2.896 -1.365", "H -1.322 1.314 -2.602", "H 1.491 1.907 2.096", "H 1.077 -0.292 3.001", "H 2.510 -0.028 1.078"], "the reactants' complex": ["Si -1.892 -2.797 -1.679", "Si -2.203 -1.607 0.319", "Si -0.937 -2.594 2.030", "Si -4.476 -1.672 0.902", "O 2.159 3.756 -0.399", "O 2.645 3.210 -1.643", "O -0.203 2.502 -0.181", "O 3.214 2.163 1.640", "O 0.843 0.665 1.497", "O 1.429 -0.758 -0.832", "O 3.675 0.854 -0.812", "O -0.190 0.817 -2.364", "H -2.512 -4.144 -1.561", "H -0.446 -2.974 -1.979", "H -2.525 -2.087 -2.823", "H -1.790 -0.192 0.129", "H 0.494 -2.708 1.650", "H -1.036 -1.809 3.289", "H -1.460 -3.962 2.292", "H -4.901 -3.083 1.104", "H -4.727 -0.923 2.162", "H -5.319 -1.079 -0.170", "H 1.234 3.385 -0.339", "H 3.033 2.328 -1.368", "H 0.067 1.844 0.518", "H -0.990 2.956 0.158", "H 3.687 2.588 2.371", "H 2.928 2.885 1.035", "H 1.687 1.130 1.690", "H 1.065 0.038 0.774", "H 0.800 -0.316 -1.458", "H 1.379 -1.706 -1.020", "H 2.933 0.206 -0.848", "H 3.728 1.111 0.131", "H -0.320 1.474 -1.638", "H -1.078 0.495 -2.575"], "saddle 1": ["Si -1.118 -4.302 -1.981", "Si -0.416 -2.672 -0.449", "Si 0.247 -3.794 1.500", "Si 1.473 -1.524 -1.254", "O -0.429 0.697 -1.268", "O 0.735 0.221 -0.539", "O 2.019 2.410 -0.081", "O -1.283 3.815 0.774", "O -0.046 3.395 -1.632", "O 0.857 2.818 2.007", "O -2.228 1.160 0.746", "O 0.091 0.285 2.084", "H -2.282 -5.082 -1.475", "H -0.018 -5.267 -2.258", "H -1.520 -3.696 -3.282", "H -1.601 -1.842 -0.086", "H 0.617 -2.823 2.570", "H 1.442 -4.641 1.232", "H -0.816 -4.681 2.051", "H 1.413 -0.896 -2.606", "H 2.157 -2.837 -1.709", "H 2.546 -1.127 -0.288", "H -1.123 0.785 -0.560", "H 1.606 1.499 -0.306", "H 1.573 3.012 -0.717", "H 1.474 2.663 1.015", "H -0.922 3.844 -0.147", "H -1.708 4.671 0.935", "H -0.234 3.746 -2.515", "H -0.223 2.421 -1.671", "H 0.026 3.274 1.685", "H 0.574 1.881 2.228", "H -1.657 0.771 1.437", "H -2.057 2.124 0.814", "H 0.457 -0.446 2.604", "H 0.372 0.137 1.140"], "intermediate 1": ["Si 2.388 3.479 1.141", "Si 1.243 1.463 1.484", "Si 1.278 0.979 3.778", "Si -1.016 1.773 0.861", "O -1.865 -0.239 -1.080", "O -0.665 0.158 -0.346", "O -0.217 -2.136 0.946", "O 1.006 1.053 -2.255", "O -2.965 -1.915 0.747", "O -1.054 -2.030 -2.745", "O 0.005 -3.763 -1.186", "O 0.815 -0.906 -4.060", "H 1.711 4.592 1.861", "H 3.793 3.415 1.630", "H 2.430 3.834 -0.304", "H 2.015 0.384 0.802", "H 0.480 1.979 4.538", "H 0.690 -0.364 4.041", "H 2.658 0.982 4.340", "H -1.380 2.507 -0.385", "H -1.150 2.980 1.819", "H -2.097 0.952 1.479", "H -2.373 -0.775 -0.408", "H 0.375 0.727 -1.554", "H 0.406 -2.059 1.683", "H -0.017 -3.263 -0.327", "H 0.656 1.915 -2.528", "H -0.256 -1.238 0.505", "H -2.060 -2.132 1.066", "H -3.396 -1.469 1.493", "H -1.391 -1.301 -2.106", "H -0.306 -1.608 -3.321", "H -0.634 -2.763 -2.156", "H -0.558 -4.541 -1.051", "H 0.519 -0.570 -4.921", "H 0.933 -0.103 -3.478"], "saddle 2": ["Si 2.874 3.982 0.839", "Si 1.589 2.058 1.228", "Si 1.144 1.932 3.527", "Si -0.584 2.572 0.170", "O -0.960 0.323 -1.624", "O -0.019 0.990 -0.452", "O -0.232 -1.208 1.189", "O 1.504 -2.618 -0.345", "O -2.635 -1.290 -0.089", "O -1.039 -3.205 -3.550", "O 0.544 -1.492 -2.469", "O -2.994 -3.473 -1.705", "H 3.223 4.114 -0.603", "H 2.131 5.207 1.238", "H 4.152 3.961 1.605", "H 2.465 0.891 0.910", "H 0.238 3.032 3.956", "H 0.469 0.641 3.850", "H 2.374 2.009 4.364", "H -0.641 3.279 -1.146", "H -0.550 3.823 1.068", "H -1.935 2.093 0.604", "H -1.644 -0.139 -1.080", "H 0.951 -2.169 0.343", "H -0.112 -1.020 2.133", "H -0.086 -0.719 -2.114", "H 2.419 -2.358 -0.152", "H -0.098 -0.348 0.713", "H -1.893 -1.374 0.557", "H -3.386 -0.934 0.409", "H -0.617 -4.066 -3.698", "H -1.756 -3.369 -2.878", "H -0.060 -2.192 -2.914", "H 0.968 -1.937 -1.654", "H -2.916 -4.274 -1.164", "H -2.888 -2.722 -1.070"], "the products' complex": ["Si 3.250 -0.214 -1.262", "Si 2.847 1.057 0.672", "Si 3.897 0.137 2.563", "Si 0.054 2.270 1.293", "O 0.084 -1.527 1.063", "O 1.199 1.114 0.965", "O -2.998 1.726 -1.268", "O -0.309 -1.683 -1.584", "O -2.893 -2.538 -1.928", "O -2.462 -1.291 2.035", "O -3.911 -0.651 -0.165", "O -0.605 0.939 -2.322", "H 4.710 -0.189 -1.547", "H 2.827 -1.623 -1.061", "H 2.521 0.347 -2.429", "H 3.328 2.452 0.457", "H 3.608 0.950 3.774", "H 3.405 -1.247 2.791", "H 5.369 0.092 2.352", "H -0.035 3.221 0.160", "H 0.429 3.004 2.525", "H -1.232 1.569 1.483", "H 0.469 -0.631 1.117", "H 0.414 -2.188 -1.984", "H -2.863 2.426 -0.612", "H -3.600 0.212 -0.530", "H -0.131 -1.682 -0.601", "H -2.093 1.504 -1.605", "H -3.148 -2.377 -2.849", "H -1.940 -2.280 -1.876", "H -0.824 -1.437 1.449", "H -2.526 -0.553 2.660", "H -3.012 -1.016 1.252", "H -3.607 -1.322 -0.822", "H -0.424 0.002 -2.062", "H 0.201 1.427 -2.102"], "saddle 3": ["Si -3.278 1.985 1.803", "Si -2.104 0.659 0.268", "Si -3.316 0.508 -1.735", "Si -0.160 2.039 -0.367", "O 2.141 0.376 0.481", "O 0.487 0.511 0.375", "O 0.220 -1.676 -1.018", "O 2.273 -1.800 2.186", "O 3.266 0.532 -2.000", "O 1.197 -3.522 0.436", "O 1.661 -1.325 -3.084", "O 0.076 -0.251 3.075", "H -4.613 1.405 2.120", "H -3.492 3.353 1.260", "H -2.525 2.110 3.081", "H -2.036 -0.718 0.834", "H -4.678 -0.053 -1.516", "H -2.614 -0.377 -2.705", "H -3.470 1.847 -2.364", "H 0.474 1.861 -1.705", "H -1.226 3.070 -0.765", "H 0.640 2.925 0.535", "H 2.316 1.145 1.054", "H 2.369 -1.063 1.536", "H 0.598 -2.458 -0.455", "H 0.790 -1.556 -1.873", "H 1.539 -1.464 2.743", "H 0.312 -0.827 -0.466", "H 4.184 0.237 -1.900", "H 2.889 0.523 -1.083", "H 0.510 -4.061 0.859", "H 1.597 -2.968 1.167", "H 1.152 -0.923 -3.805", "H 2.298 -0.622 -2.776", "H 0.346 0.486 3.644", "H 0.177 0.092 2.159"]}, "run_times": ["search by a learned potential (OrbMol-v2) plus a model of solvation (36 atoms): 982 s on 32 vCPUs (AMD EPYC).", "convergence of saddles, with the descents to their ends, by B3LYP-D4 in C-PCM water, in PySCF, 5 runs (36 atoms): 1,171 to 2,167 s each on 16 vCPUs (AMD EPYC, Intel Xeon).", "relaxation of the lowest candidates by B3LYP-D4 in C-PCM water, in PySCF, 3 runs (36 atoms): 639 to 846 s each on 16 vCPUs (AMD EPYC, Intel Xeon).", "vibrations by B3LYP-D4 in C-PCM water, in PySCF, 6 runs (36 atoms): 986 to 1,462 s each on 32 vCPUs (AMD EPYC, Intel Xeon).", "search by a learned potential (OrbMol-v2) plus a model of solvation, 3 runs (14 to 22 atoms): 27 to 848 s each on 16 vCPUs (AMD EPYC).", "relaxation of the lowest candidates by B3LYP-D4 in C-PCM water, in PySCF, 4 runs (3 to 15 atoms): 17 to 197 s each on 4 vCPUs (AMD EPYC).", "vibrations by B3LYP-D4 in C-PCM water, in PySCF, 3 runs (14 to 22 atoms): 98 to 332 s each on 16 vCPUs (AMD EPYC, Intel Xeon).", "relaxation of the lowest candidates by B3LYP-D4 in C-PCM water, in PySCF (22 atoms): 221 s on 8 vCPUs (AMD EPYC).", "search by a learned potential (OrbMol-v2) plus a model of solvation, 2 runs (3 to 4 atoms): 10 to 60 s each on 4 vCPUs (AMD EPYC).", "vibrations by B3LYP-D4 in C-PCM water, in PySCF, 2 runs (3 to 4 atoms): 7 to 13 s each on 4 vCPUs (AMD EPYC).", "def2-TZVPD single points in PySCF, in four functionals in SMD water, and in ωB97M-V also in C-PCM and a vacuum, 6 runs (36 atoms): 787 to 1,239 s each on 8 vCPUs (AMD EPYC, Intel Xeon).", "def2-TZVPD single points in PySCF, in four functionals in SMD water, and in ωB97M-V also in C-PCM and a vacuum, 5 runs (3 to 22 atoms): 18 to 386 s each on 4 vCPUs (AMD EPYC, Intel Xeon)."]}